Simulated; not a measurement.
{"formula": "Ta3RuAl2C", "space_group": "Fd-3m", "property": "Mössbauer parameters", "of": {"nucleus": "99Ru"}, "method": {"name": "r²SCAN", "program": "dft", "known_error": "In our tests its isomer shifts missed 11 measured ones by 0.06 mm/s on average, of a range of 1.9."}, "notes": ["The parameters are for atoms at rest. Velocities are for the γ ray of 89.4 keV. The coupling is eQVzz, for the excited level's tabulated quadrupole moment Q of +231 mb (Stone, IAEA, INDC(NDS)-0833, 2021).", "The isomer shift is against Ru metal, from the density at the nucleus by a straight line that is fitted to the measured shifts of 11 sites. Four of those are complex ions, which we calculated in salts of our own choice. We haven't compared this nucleus's calculated couplings with measured ones.", "Spin–orbit coupling is left out, which can move the gradients at and beside Ta. In our tests it moved some heavy elements' by next to nothing, and Bi's in Bi₂Se₃ by over half."], "values": {"sites": {"Ru": {"isomer_shift_mm_per_s": -0.08, "quadrupole_coupling_mm_per_s": -0.29, "Vzz_1e21_V_per_m2": -3.75, "asymmetry": 0, "Vzz_axis": "along ⟨111⟩"}}}, "structure": {"origin_choice": 2, "cell": {"a": 11.675}, "sites": [["Ta", "48f", 0.4345, 0.125, 0.125], ["Ru", "16c", 0, 0, 0], ["Al", "32e", 0.208, 0.208, 0.208], ["C", "16d", 0.5, 0.5, 0.5]], "relaxed_in": "r²SCAN", "starting_structure": "a guess, made by putting other elements into another crystal's structure, and relaxing or resizing it with learned potentials"}, "ground_state": {"method": "r²SCAN", "program": "dft", "energy_above_hull_meV_per_atom": 0, "magnetic_order": "none"}, "notes_on_the_results": {"notes": ["By Löwdin's projections, Ru's d orbitals hold 7.50 electrons, and dxy + dx²−y² − (dxz + dyz)/2 − dz² is −0.31, with z along the axis of Vzz. These counts move charge from anions to cations, so they compare only between sites with like neighbours, and to about 0.03 electron. A positive imbalance makes Vzz more positive, but uneven p orbitals, which aren't counted, often outweigh it."]}, "run_times": {"this_property": ["r²SCAN single point with electric field gradients (28 atoms, 7×7×7 k-mesh): 7 s on 16 vCPUs (AMD EPYC).", "r²SCAN single point with electric field gradients (28 atoms, 5×5×5 k-mesh): 22 s on 4 vCPUs (Intel Xeon).", "r²SCAN single point (28 atoms, 6×6×6 k-mesh): 48 s on 4 vCPUs (Intel Xeon).", "Together these used 6.5 vCPU-minutes."]}}